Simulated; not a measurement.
{"formula": "Tl4MoF7", "space_group": "C2/m", "property": "orbital make-up of the electronic states", "method": {"name": "r²SCAN+U (U = 2.7 eV on Mo), with Löwdin's projections of the states", "program": "our DFT code", "known_error": "In our tests on eleven compounds of Cr to Ni, VASP's U, which acts on other orbitals than our DFT code's, gave the d states 1 to 9 points more of the valence edge, in one made the lowest empty state another band's, and moved the d states' centre up by up to 0.4 eV and the anion's p down by up to 0.6 in the five where those were compared, while another choice of orbitals often changes a share by 10 to 60% of itself."}, "notes": ["Our DFT code projects the states on free atoms' orbitals, made orthogonal by Löwdin's method, and our own script averages over energy, so counts and shares are approximate.", "A shell's centre is the mean energy of the middle 80% of its filled states, over all its element's atoms, and its marks are the means around their 10% and 90% points. Its count includes its share of the bonds, so a formally empty shell has one too.", "What a shell has below the lowest energy that is counted, as in the 2s bands of N, O and F, is left out, so its count can be short.", "Energies are from the valence-band top, and states are counted down to −12 eV, or −17 for Tl 6s. A shell may have gaps between its marks, so its centre is a mean and needn't be a level. Weight in a distant band can pull a mark far out, and the centre too.", "The U lowers the filled states of the shell that it acts on and raises the empty ones, so these figures depend on its size.", "The shares of the highest filled and the lowest empty state are means over any states that are degenerate with them. Those within 0.3 eV can differ, since a flatter band nearby can outweigh that state.", "The rest of the states lies in shells that aren't named, such as most elements' outer s, or in no orbital, as between the atoms. Most metals' empty p shells aren't projected on, so their neighbours' counts and shares take in part of that weight.", "These states are calculated without spin–orbit coupling, which would split Tl 6p.", "The remaining notes are on the crystal's structure and ground state.", "The gap in r²SCAN+U may be too narrow, but a U on Mo or W can also open a gap in a crystal that is really a metal.", "r²SCAN+U can choose the wrong magnetic order, or give one to a crystal that really has none."], "values": {"filled_shells": {"Tl 6s": {"electrons_per_atom": 1.8, "centre_eV": -3.34, "lower_mark_eV": -5.8, "upper_mark_eV": -1.0}, "Tl 6p": {"electrons_per_atom": 0.5, "centre_eV": -3.61, "lower_mark_eV": -5.7, "upper_mark_eV": -1.2}, "Mo 4d": {"electrons_per_atom": 3.9, "centre_eV": -2.49, "lower_mark_eV": -6.1, "upper_mark_eV": -0.1}, "F 2p": {"electrons_per_atom": 5.6, "centre_eV": -4.06, "lower_mark_eV": -5.8, "upper_mark_eV": -2.3}}, "shares_within_0.3_eV_of_the_valence_band_top_percent": {"Mo 4d": 62, "F 2p": 32, "Tl 6s": 3, "Tl 6p": 2, "the rest": 2}, "shares_within_0.3_eV_of_the_conduction_band_bottom_percent": {"Tl 6p": 79, "F 2p": 7, "Tl 6s": 4, "Mo 4d": 2, "the rest": 8}, "shares_of_the_highest_filled_state_percent": {"Mo 4d": 61, "F 2p": 34, "Tl 6s": 3, "Tl 6p": 1, "the rest": 2}, "shares_of_the_lowest_empty_state_percent": {"Tl 6p": 80, "F 2p": 4, "Mo 4d": 2, "Tl 6s": 1, "the rest": 13}}, "structure": {"cell": {"a": 12.715, "b": 4.171, "c": 10.876, "beta": 120.93}, "sites": [["Tl", "4i", 0.1865, 0, 0.7959], ["Tl", "4i", 0.4041, 0, 0.5962], ["Mo", "2a", 0, 0, 0], ["F", "2b", 0, 0.5, 0], ["F", "4i", 0.0543, 0, 0.2128], ["F", "4i", 0.1817, 0, 0.0546], ["F", "4i", 0.2065, 0, 0.5695]], "relaxed_in": "r²SCAN+U (U = 2.7 eV on Mo)", "starting_structure": "a calculated one from the Alexandria database"}, "ground_state": {"method": "r²SCAN+U", "program": "our DFT code", "energy_above_hull_meV_per_atom": 32, "magnetic_order": "antiferromagnetic"}, "run_times": {"this_property": ["Our DFT code, r²SCAN+U single point with density of states (24 atoms, 48 k-points, 432-point k-mesh for the density of states, spin-polarised): 92 s on 16 vCPUs (AMD EPYC)."]}}